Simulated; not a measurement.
{"formula": "Sb2Se3", "space_group": "Pnma", "property": "band gap under pressure", "method": {"name": "r²SCAN+rVV10, from cells of slightly less and more volume with the shape and atoms relaxed, at 0 K", "program": "dft", "known_error": "In our tests of r²SCAN on nine mostly stiff crystals without moments, the gap's dE/d ln V was on average 1.0 eV from the measured one and its dE/dP 7 meV per GPa, though a soft crystal's error per GPa can be many times that."}, "notes": ["Its molecules, chains or layers are only weakly bound to one another, so the modulus, and any slope per GPa, is rough.", "The slopes leave out spin–orbit coupling, which can change them.", "The remaining notes are on the crystal's structure and ground state.", "Without spin–orbit coupling, a narrow gap in r²SCAN+rVV10 of a compound of Sb, Te, Hg or Tl can be too wide as well as too narrow."], "caution": "Some of these results are doubtful; see the notes after them.", "values": {"gap_slope_with_pressure_meV_per_GPa": -26.5, "gap_slope_with_log_volume_eV": 0.64, "least_direct_gap_slope_with_log_volume_eV": 0.86, "hydrostatic_bulk_modulus_GPa": 23.9}, "measured": ["The measured bulk modulus is 30 GPa (quoted by Lora da Silva et al., arXiv:2206.01025, 2022).", "Crystals usually soften as they warm, so a modulus that is measured at room temperature tends to lie below the true one at 0 K.", "Measured: bulk modulus 30 GPa (powder, pressure-volume equation of state).", "Measured: pressure slope of the gap -140 meV/GPa."], "structure": {"cell": {"a": 12.01, "b": 3.989, "c": 11.599}, "sites": [["Sb", "4c", 0.0302, 0.25, 0.1708], ["Sb", "4c", 0.3551, 0.25, 0.9615], ["Se", "4c", 0.053, 0.25, 0.6287], ["Se", "4c", 0.2105, 0.25, 0.306], ["Se", "4c", 0.372, 0.25, 0.5541]], "relaxed_in": "r²SCAN+rVV10", "starting_structure": "a measured one from the Crystallography Open Database"}, "ground_state": {"method": "r²SCAN+rVV10", "program": "dft", "energy_above_hull_meV_per_atom": 0, "band_gap_eV": 1.11, "band_gap_with_spin_orbit_eV": 1.03, "magnetic_order": "none"}, "notes_on_the_results": {"notes": ["With 2% less and more volume (steps of 0.02 in ln V), and the shape and atoms relaxed, the pressure changes by +0.52 and −0.43 GPa, which is a bulk modulus of 23.9 GPa. Each 1% of volume changes a by 0.61%, b by 0.08% and c by 0.31%.", "The r²SCAN+rVV10 gap changes by −12 meV when squeezed and by +13 meV when stretched, so dE/d ln V is 0.64 eV and dE/dP is −26.5 meV per GPa.", "The least direct gap changes by −17 meV when squeezed and by +17 meV when stretched, so its dE/d ln V is 0.86 eV and its dE/dP is −35.8 meV per GPa.", "A slope of under 1 eV in the volume is within the method's error, so even its sign is unsure."]}, "run_times": {"this_property": ["r²SCAN+rVV10 relaxation in a fixed cell, 6 runs (20 atoms, 84 k-points): from 41 s (3 steps) to 4.0 min (7 steps) on 16 vCPUs, summing to 11 min.", "r²SCAN+rVV10 single point with band energies, 3 runs (20 atoms, 20 k-points, bands at 18 k-points): 11 to 12 s each on 16 vCPUs (AMD EPYC), summing to 34 s.", "Together these used 3.2 vCPU-hours."]}}